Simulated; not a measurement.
{"fragment": "Al(N(CH3)2)(C2H5)", "formula": "AlC4H11N", "face": "Al₃Ti(110)", "about": "Part of a network of reactions for the thermal atomic layer deposition of Al3Ti on itself. The slab was cut from the crystal at rev-vdW-DF2's lattice (a = 3.833, c = 8.610 Å), and is 8.1 Å thick, with its lowest 57% of atoms held and Al outermost. In rev-vdW-DF2 it had the lowest surface energy of 23 endings of 9 low-index faces that aren't polar, each in its smallest cell, at chemical potentials midway between those of the film's equilibria with its two neighbouring solids. In rev-vdW-DF2's tests of this slab with Cl, CO and an adatom, a finer k-mesh than the energies' moved an energy of adsorption by up to 0.03 eV (1.9%), a wider cell (where the site was the same) by 0.007 eV (0.5%), and more held layers by 0.07 eV (4.5%), where the percentages are of those energies' mean size.", "method": "Plane-wave PAW DFT. rev-vdW-DF2 made the structures and vibrations, from starts that learned potentials proposed, and r²SCAN+rVV10, optB88-vdW and RPBE are single points on those structures. optB88-vdW is close kin to rev-vdW-DF2, so their agreement shows little, and RPBE has no dispersion, so it binds large fragments too weakly. A star marks what is adsorbed. Each fragment is alone in its cell on a clean face, where a film that grows is crowded and rough. Energies are electronic, with no zero-point energy unless they say so. The slab is Al66Ti18, with its lowest 48 atoms held, in a cell of 1.40 nm² by 25 Å, with a dipole correction. Its k-mesh is 2×2 shifted for structures and 3×3 shifted for energies, which are extrapolated from a Gaussian smearing of 0.2 eV. Each energy had a search for lower electronic states. rev-vdW-DF2's also tested for a magnet, and the other methods have spin only where it found one. Free molecules and solids were relaxed in rev-vdW-DF2 too, in cells and meshes of their own, and each method has one cutoff for them and the slab. Atoms count as bonded within 1.22 times the sum of their covalent radii plus 0.1 Å, and hollows of different stacking aren't told apart. Wavenumbers are with the slab held still, so by the reduced mass the stretch of a bond to one of its atoms is too low, by up to about half where that atom is much the lighter.", "search": "The learned potential PET-MAD relaxed 112 starts, which were made by docking it at random sites. It then tried 96 changes to the lowest. Another learned potential relaxed 144 more starts. DFT relaxed 5 of the proposed structures.", "known_errors": ["Against 9 binding energies of H, O and small molecules on Ru, Rh and Ir, derived from measurements, the mean absolute error was 0.33 eV (29% of the mean size) in rev-vdW-DF2, 0.49 (43%) in r²SCAN+rVV10, 0.33 (29%) in optB88-vdW and 0.29 (25%) in RPBE. In rev-vdW-DF2, all of them were too strong. RPBE's error is mostly that of NH₃ and two alkanes, which it binds too weakly or not at all. In rev-vdW-DF2, 7 differences between them of over 0.2 eV (0.61 on average) were 25% off, and 100% had the right sign. So rev-vdW-DF2 missed our pass mark (0.2 eV and 25%, with differences under 50% off and 85% right in sign). Trends between faces are barely tested. No measured case had a halogen, a precursor or a large ligand, or was on Mo or a compound.", "In all 26 whole reactions that were checked against tabulated enthalpies (of metal halides, carbonyls and RuO₄), all four methods put the way from the gaseous precursor to the film too far uphill, by a mean 1.6 to 1.9 eV a molecule (47% to 57% of the mean size). Their spread doesn't show this error, and how it's shared among the steps is unknown.", "A random 75 early fragments were searched again, about three times as hard and from another seed. In rev-vdW-DF2 that found a state over 0.1 eV lower (3% of a mean formation energy) in 6 of them, by at most 0.8 eV. The larger ones among them had had about 50 to 65 starts on PET-MAD, where later ones have 112."], "first_starts_that_became_something_else_on_PET-MAD": {"Al(N(CH3)2)* + C2H5*": 2}, "formation_energy_eV": {"reaction": "Al(solid) + 4 CH4(g) + NH3(g) → Al(N(CH3)2)(C2H5)* + 4 H2(g)", "rev-vdW-DF2": 1.24, "r²SCAN+rVV10": 1.53, "optB88-vdW": 1.04, "RPBE": 2.86, "range": "1.82 eV, 109% of their mean size (0.49 eV without RPBE)", "signs": "agree"}, "in_rev-vdW-DF2": {"bonded": "Al to 4 Al and 1 Ti; N to 1 Al", "bonds_to_the_slab_Å": {"Al1–Ti(s)": [2.72], "Al1–Al(s)": [2.83, 2.85, 3.05, 3.07], "N13–Al(s)": [2.0]}, "own_bonds_Å": {"Al1–C2": 2.0, "C2–C5": 1.54, "Al1–N13": 2.0, "C9–N13": 1.48, "N13–C14": 1.48}, "bader_charge_e": -0.46, "bader_charges_e": {"Al1": 1.21, "C2": -0.65, "C5": 0.03, "C9": 0.29, "N13": -1.5, "C14": 0.29}, "work_function_eV": {"clean": 4.3, "with_it": 3.92}, "d_band_centre_of_the_bonded_atoms_when_clean_eV": 1.23, "largest_move_of_a_slab_atom_Å": 0.18, "poses_and_their_eV_above_it_on_the_structures_mesh": [["Al to 4 Al and 1 Ti; N to 1 Al", 0.0], ["Al to 4 Al and 1 Ti; N to 1 Al", 0.02]], "structure_Å": "Al1 0.00 0.00 1.44; C2 -0.96 0.65 3.07; H3 -0.31 0.48 3.95; H4 -1.08 1.75 3.00; C5 -2.34 0.01 3.30; H6 -2.27 -1.08 3.42; H7 -2.84 0.41 4.20; H8 -3.02 0.19 2.45; C9 0.69 -2.42 2.93; H10 1.39 -3.25 3.10; H11 -0.23 -2.83 2.47; H12 0.42 -1.98 3.91; N13 1.30 -1.40 2.05; C14 2.50 -0.85 2.71; H15 3.25 -1.64 2.89; H16 2.96 -0.07 2.08; H17 2.23 -0.40 3.69; Ti(s) 0.05 0.15 -1.27; Al(s) -1.33 -2.01 -0.07; Al(s) 1.43 2.27 0.01; Al(s) 1.51 -2.02 0.16; Al(s) -1.33 2.33 -0.06"}, "run_times": ["a search for a fragment's poses with the learned potential PET-MAD (101 atoms): 971 s on 16 vCPUs (Intel Xeon).", "relaxations with a learned potential, and not DFT (101 atoms): 33 s on one shared H100.", "rev-vdW-DF2 relaxation of a slab, 6 runs (84 to 101 atoms): 22 to 171 s each on 16 vCPUs (AMD EPYC, Intel Xeon).", "rev-vdW-DF2 single point on a slab, with a search for lower electronic states, 3 runs (84 to 101 atoms): 16 to 228 s each on 16 vCPUs (AMD EPYC).", "r²SCAN+rVV10 single point on a slab, with a search for lower electronic states, 2 runs (84 to 101 atoms): 87 to 304 s each on 16 vCPUs (AMD EPYC, Intel Xeon).", "optB88-vdW single point on a slab, with a search for lower electronic states, 2 runs (84 to 101 atoms): 23 to 45 s each on 16 vCPUs (AMD EPYC).", "RPBE single point on a slab, with a search for lower electronic states, 2 runs (84 to 101 atoms): 21 to 101 s each on 16 vCPUs (AMD EPYC, Intel Xeon).", "rev-vdW-DF2 force constants of an adsorbate by finite differences in the DFT code, 3 runs (101 atoms): 351 to 465 s each on 16 vCPUs (AMD EPYC)."]}